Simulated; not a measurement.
{"formula": "Mg2Co5B4", "space_group": "Fmmm", "property": "optical response and colour of a metal", "method": {"name": "r²SCAN", "program": "dft", "known_error": "In our tests on 21 metals, its reflectance near 633 nm missed the measured one by 4 percentage points in the median, but by 19 to 28 in copper, TiN and AuAl₂, and in an earlier test by 38 in VN."}, "notes": ["The spectrum is that of independent particles, without local fields or spin–orbit coupling. The free electrons' damping isn't calculated, but taken as 0.1 eV. The transitions between bands are smeared by 0.1 eV, and their lifetimes, which would smooth peaks and dips, are left out.", "A reflectance is a flat surface's at normal incidence, and the colour is that of its mirror reflection in daylight. They and ε are means over polarisations. The film is free-standing and has that mean ε, and the sunlight is AM1.5G. The sphere is far smaller than the wavelength, and a value for a range is a mean over photon energy.", "These are the figures of the magnetic order that is given, and can change much with that order. The plasma energy and colour can be far off if the moments are false.", "The lowest plasmon is taken as the first energy at which ε₁ rises through zero with an ε₂ under 2, or under 5 if that zero is sharp. The strongest peak of energy loss can lie far higher. Over 8 eV ε₁ often grazes zero, so the plasmon can be many eV wide, and another zero could have counted. Its energy hasn't been tested against measurement.", "The remaining notes are on the crystal's structure and ground state.", "r²SCAN puts the magnetic metals Cr, Fe and Co too low in energy beside many of their compounds, so one that has been made can seem unstable, most of all where that element is among its competing phases.", "r²SCAN can give a metal moments that are too large, or that the real one lacks, and can choose the wrong order."], "caution": "The crystal's structure or ground state is in some doubt; see the notes after the results.", "structure": {"cell": {"a": 4.847, "b": 8.772, "c": 10.521}, "sites": [["Mg", "8i", 0, 0, 0.3609], ["Co", "4a", 0, 0, 0], ["Co", "8e", 0.25, 0.25, 0], ["Co", "8f", 0.25, 0.25, 0.25], ["B", "16m", 0, 0.146, 0.1371]], "relaxed_in": "r²SCAN", "starting_structure": "a calculated one from the Alexandria database"}, "values": {"unscreened_plasma_energy_of_free_electrons_eV": 2.74, "least_unscreened_plasma_energy_over_polarisations_eV": 1.79, "polarisation_of_plasmon_and_onset": "along c", "lowest_plasmon_eV": 18.46, "interband_onset_eV": null, "reflectance_percent": {"450 nm": 44, "550 nm": 48, "633 nm": 51, "650 nm": 51}, "permittivity_at_633_nm": {"ε1": 0.99, "ε2": 18}, "interband_ε2": {"0.5 eV": 35, "0.75 eV": 31, "1 eV": 38, "1.25 eV": 30, "1.5 eV": 23, "2 eV": 17, "3 eV": 13, "5 eV": 9.3}, "colour_CIELAB": {"L*": 75, "a*": 1, "b*": 5, "C*": 5}, "sunlight_absorbed_by_an_opaque_piece_percent": 48, "daylight_through_a_10_nm_film_percent": 29, "width_of_hyperbolic_range_eV": 0.0, "absorption_of_a_small_sphere_in_water_um2_per_um3": {"400 to 700 nm": 16, "700 to 1350 nm": 5.3}, "mean_interband_ε2_from_800_to_2500_nm": 31}, "ground_state": {"method": "r²SCAN", "program": "dft", "energy_above_hull_meV_per_atom": 33, "magnetic_order": "ferromagnetic", "kind_of_order_is_decided_in_this_method": false}, "notes_on_the_results": {"notes": ["The free electrons' plasma energy is 2.74 eV (2.8 along a, 1.8 along b and 3.4 along c). The plasmon is given for light polarised along c, where the crystal conducts best. That polarisation's ε₁ first rises through zero at 0.53 eV, but with an ε₂ of 33 that is too damped to count as a plasmon. The lowest zero that is sharp, or has little loss, is the plasmon at 18.46 eV.", "Up to 8 eV, the mean ε₂ of the transitions between bands has a local peak of 38 at 1.0 eV. For light polarised along c, the ε₂ of the transitions between bands is already over 1 at 0.3 eV, the lowest energy that is looked at, so no onset is given. A clear window, in which it stays under 1 just above the plasmon, is looked for only where the plasmon lies under 5 eV.", "At 633 nm, by axis, ε is 4.7 + 15i along a, 2.4 + 20i along b and −4.2 + 20i along c. Depending on the polarisation, it reflects 44% along a, 51% along b and 58% along c, a contrast of 14 points.", "The absorption of a small sphere of it in water has no strong, clear peak between 0.5 and 5 eV, but rises to 42 μm² per μm³ by 5 eV. The sphere's plasmon needs ε₁ near −3.5 and a small ε₂.", "From 0.95 eV to 2.76 eV, ε₁ is negative for one polarisation and positive for another, and that is the widest of several such stretches. But to count as hyperbolic it has to be larger in size than ε₂ in both, and no such range is 0.05 eV wide. Within that stretch it comes nearest at 1.52 eV, where ε is 1.0 + 14i along a, 9.3 + 24i along b and −8.2 + 29i along c.", "The remaining notes are on the crystal's structure and ground state.", "The magnetic order is undecided, since the lowest states are too close to rank with confidence."]}, "run_times": {"this_property": ["r²SCAN single point with independent-particle optics (11 atoms, 864 k-points, 64 empty bands, k·p interpolation between the k-points, spin-polarised): 24 min on 16 vCPUs (AMD EPYC)."]}}